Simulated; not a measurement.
{"formula": "Ag7TaS6", "space_group": "Pc", "property": "point defect", "of": {"defect": "S vacancy", "site_is_one_of": [["S", "2a", 0.4624, 0.2341, 0.3892], ["S", "2a", 0.4212, 0.0115, 0.1198], ["S", "2a", 0.443, 0.4931, 0.6381], ["S", "2a", 0.8188, 0.273, 0.0325], ["S", "2a", 0.9391, 0.2471, 0.3629], ["S", "2a", 1.0669, 0.2691, 0.7964]]}, "method": {"name": "r²SCAN supercell at one k-point, searched from several starting structures in PBEsol, corrected for its size, and set against HSE06's band edges", "program": "VASP 6.6.1, with our DFT code for the band edges and the permittivity, and pydefect 0.10.1 for the correction", "known_error": "Seven anion vacancies' levels were 0.6 eV from measured ones on average; formation energies were 0.5 eV off for Schottky and Frenkel pairs, nearly all in halides, and a like calculation of neutral oxygen vacancies was 0.8 eV off."}, "notes": ["Only the nearest neighbours are listed, so longer bonds may be left out.", "The remaining notes are on the crystal's structure and ground state.", "r²SCAN puts Cu's and Ag's filled d levels too high, so such a compound's gap is typically 0.6 to 1.1 eV too narrow, and can close."], "caution": "Some of these results are doubtful; see the notes after them.", "structure": {"cell": {"a": 7.75, "b": 7.264, "c": 13.249, "beta": 126.58}, "sites": [["Ag", "2a", 0, 0.0147, 0], ["Ag", "2a", 0.0302, 0.4277, 0.9606], ["Ag", "2a", 0.2802, 0.4695, 0.7588], ["Ag", "2a", 0.4436, 0.1406, 0.9361], ["Ag", "2a", 0.6183, 0.2134, 0.7972], ["Ag", "2a", 0.8293, 0.344, 0.5662], ["Ag", "2a", 0.9599, 0.0347, 0.1987], ["Ta", "2a", 0.5727, 0.2479, 0.2615], ["S", "2a", 0.4624, 0.2341, 0.3892], ["S", "2a", 0.4212, 0.0115, 0.1198], ["S", "2a", 0.443, 0.4931, 0.6381], ["S", "2a", 0.8188, 0.273, 0.0325], ["S", "2a", 0.9391, 0.2471, 0.3629], ["S", "2a", 1.0669, 0.2691, 0.7964]], "relaxed_in": "r²SCAN", "starting_structure": "a measured one from the Crystallography Open Database"}, "values": {"stable_charges": null, "transition_levels": null, "formation_energy_with_fermi_level_at_valence_band_top_eV": null, "formation_energy_with_fermi_level_in_mid_gap_eV": null}, "ground_state": {"method": "r²SCAN", "program": "our DFT code", "energy_above_hull_meV_per_atom": 8, "magnetic_order": "none"}, "notes_on_the_results": {"notes": ["Charges from +2 to −4 were calculated, in a supercell of 56 atoms whose images lie 10.6 Å apart. There, at one mean-value k-point, away from Γ, VASP relaxed 23 defect structures with PBEsol, and then, with r²SCAN, the best at each charge that the defect held. A relaxation stops, often at its first step in the second functional, once it is predicted to gain under 4 meV more in the first or 8 meV in the second, and that gain is counted. One that runs out of steps may have up to 50 meV left. The size correction (after Kumagai and Oba) uses a static permittivity taken as 12.2 to 17.5 by axis. In our DFT code's perturbation theory with r²SCAN a polar vibration is too near zero in frequency to fix the permittivity, and that vibration is taken as real and very soft. Of the six sites that S has, only three were calculated.", "The band edges are HSE06's, by our DFT code, 1.7 eV apart. Aligned by the mean electrostatic potential, HSE06's valence-band top lies 0.45 eV below r²SCAN's, and its conduction-band bottom 0.15 eV above r²SCAN's, whose gap is 1.09 eV with the supercell's settings. These values leave out spin–orbit coupling, which hardly changes the ground state's gap. Unless it is said below, a deep level stays put while those edges move, so its depth changes by that edge's shift.", "The defect's levels aren't settled, since at a charge of −4 the whole cell rearranged. Started from the same rearrangement, the perfect supercell gains nothing that matters in PBEsol, so the rearrangement is the defect's own, and reaches too far for this cell.", "The study goes on without counting those runs of the defect, so none of the numbers below is settled. As the Fermi level rises through the gap, the defect's charge goes from +1 to 0, then −1. (+1/0) lies 0.03 eV above the valence-band top and 1.66 eV below the conduction-band bottom. (0/−1) lies 1.57 eV above the valence-band top and 0.12 eV below the conduction-band bottom.", "At a charge of +1, with one unpaired electron and 61% of the atoms' spin on one Ta, its nearest Ta (at first 2.29 Å away) moves about 0.4 Å outwards, and its 3 nearest Ag (at first 2.57 to 2.67 Å away) move by 0.1 to 0.4 Å outwards. At a charge of 0, one Ag atom nearby moves 1.7 Å towards the site, and then has 1 S at 2.61 Å, 3 Ag at 2.77 to 2.92 Å and 1 Ta at 2.89 Å, while one other Ag atom moves 0.9 Å towards the site. At a charge of −1, with one unpaired electron, one Ag atom nearby moves 3.0 Å towards the site, and then has 3 S at 2.57 to 3.03 Å, 4 Ag at 2.79 to 3.06 Å and 1 Ta at 2.93 Å, while one other Ag atom moves 1.7 Å towards the site.", "Formation energy, not settled: 1.97 eV with the Fermi level in mid-gap (1.94 eV at the valence-band top and 1.84 eV at the conduction-band bottom), under the conditions of growth that favour the defect most, with a chemical potential, counted from the element at 0 K, of −0.37 eV for S, in equilibrium with elemental Ag and solid Ag₂S from the Materials Project. Under the conditions that favour it least, it costs 0.34 eV more. These energies put the crystal 8 meV per atom above its competing phases of other formulas, which is within the functional's error, so it is taken as level with them, which narrows the chemical potentials' range or fixes them.", "At a charge of +2 and −4 at least one starting structure didn't settle, or rearranged the whole cell, and is left out. It didn't settle on every site, so a lower one may have been missed. (+1/0) lies inside r²SCAN's own valence band, and is in the gap only if it really stays put while that edge moves to HSE06's.", "The remaining notes are on the crystal's structure and ground state.", "The crystal's relaxation moved far from the starting structure.", "Learned potentials relaxed some other structures of this formula and put them higher, and DFT didn't calculate them, so one may still be lower."]}, "run_times": {"this_property": ["Our DFT code, r²SCAN single point (28 atoms, 18 k-points): 32 s on 4 vCPUs (AMD EPYC).", "Our DFT code, HSE06 single point with band energies (28 atoms, 24 k-points, bands at 3 k-points): 7.0 min on 32 vCPUs (AMD EPYC).", "Our DFT code, r²SCAN single point with band energies (28 atoms, 32 k-points, bands at 4 k-points): 16 s on 16 vCPUs (AMD EPYC).", "Our DFT code, r²SCAN DFPT Γ-point phonons, permittivity and Born charges with their ground state (28 atoms, 36 k-points, further k-points of its own for the field's response): 8.7 min on 16 vCPUs (AMD EPYC).", "Our DFT code, r²SCAN DFPT Γ-point phonons with their ground state (28 atoms, 150 k-points): 22 min on 16 vCPUs (AMD EPYC).", "pydefect, finite-size charge corrections, 25 runs: 2 to 4 s each on 4 vCPUs (AMD EPYC), summing to 77 s.", "Its runs, timed or not, include those on the perfect crystal, and any on an element, but not those behind its hull of competing phases."]}}